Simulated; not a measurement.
{"formula": "BeCdSn2P4", "space_group": "I-4", "property": "large polarons", "method": {"name": "r²SCAN, by Fröhlich's model and Feynman's solution of it, from the band masses, the Born charges and the vibrations at Γ", "program": "dft", "known_error": "In our tests on six simple semiconductors and halides, the electrons' coupling lay within 20% of the value that follows from measurements in five (listed by Devreese, arXiv:cond-mat/0004497) and was half of it in CuCl (whose measured phonon we took from memory), and holes, edges of d or f bands and compounds of Pb, Bi or Po weren't tested."}, "notes": ["Spin–orbit coupling is left out. Where an edge is made of the levels of Sn, other than s levels, it can change that carrier's mass severalfold, and the other values change with the mass.", "Masses are in electron masses, at the polar phonons' energy from each band edge, and α is the Fröhlich coupling. The model leaves out short-range forces, which can trap a carrier whatever its α.", "Here k is in the reciprocal vectors of the cell that is given.", "The remaining notes are on the crystal's structure and ground state.", "The gap in r²SCAN is typically 20 to 30% too narrow, by our tests."], "caution": "Some of these results are doubtful; see the notes after them.", "structure": {"cell": {"a": 5.638, "c": 11.347}, "sites": [["Be", "2a", 0, 0, 0], ["Cd", "2c", 0, 0.5, 0.25], ["Sn", "2b", 0, 0, 0.5], ["Sn", "2d", 0, 0.5, 0.75], ["P", "8g", 0.2232, 0.2279, 0.8858]], "relaxed_in": "r²SCAN", "starting_structure": "a calculated one from the Open Quantum Materials Database"}, "values": {"electron_frohlich_coupling": null, "electron_polaron_binding_meV": null, "electron_polaron_mass_m_e": null, "hole_frohlich_coupling": 0.203, "hole_polaron_binding_meV": 8.2, "hole_polaron_mass_m_e": 0.34, "mean_longitudinal_polar_phonon_meV": 40}, "ground_state": {"method": "r²SCAN", "program": "dft", "energy_above_hull_meV_per_atom": 28, "magnetic_order": "none"}, "notes_on_the_results": {"notes": ["ε∞ is 10.34 and ε₀ is 12.7, and 1/ε∞ − 1/ε₀, as a mean over directions, is 0.0181. The longitudinal polar modes that screen most lie between 31 and 64 meV.", "Electrons, at the zone-boundary point k = (0.5, 0.5, 0): the conductivity mass is 0.26, and α uses ⟨√m⟩² = 0.27. Summed over the polar modes, α is 0.18, and with a mean phonon of 40 meV the length √(ħ/2mω) is 18.6 Å. The polaron is bound by 7.2 meV, and its mass is 0.27. None of these numbers for the electrons counts as a value, since in r²SCAN another valley at Γ, or a flat stretch of the band, lies within 0.05 eV of their edge, and the model leaves that out.", "Holes, at Γ: the conductivity mass is 0.33, and α uses ⟨√m⟩² = 0.36, over 2 bands. Summed over the polar modes, α is 0.20, and with a mean phonon of 40 meV the length √(ħ/2mω) is 16.2 Å. The polaron is bound by 8.2 meV, and its mass is 0.34. By direction and band, the masses run from about 0.094 to 1.8 or more, so one mass stands for them only roughly.", "With so narrow a calculated gap, ε∞ and a light band's mass can be far off, and the polarons' values with them."]}, "run_times": {"this_property": ["r²SCAN DFPT Γ-point phonons, permittivity and Born charges with their ground state (8 atoms, 128 k-points, 432-point k-mesh for the density and further k-points of its own for the field's response): 75 s on 16 vCPUs (AMD EPYC).", "r²SCAN single point with band energies, 4 runs (8 atoms, 4×4×4 k-mesh): from 10 s (bands at 8 k-points) to 20 s (bands at 91 k-points) on 4 vCPUs (AMD EPYC), summing to 56 s.", "Together these used 24 vCPU-minutes."]}}